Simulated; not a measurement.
{"formula": "RbMnInCl4", "space_group": "P2_1/m", "property": "magnetic ordering temperature, exchange couplings and magnons", "method": {"name": "r²SCAN+U+rVV10 (U = 1.7 eV on Mn) fit to collinear orders' energies, with a classical Monte Carlo", "program": "The DFT code and UppASD 6.0.2", "known_error": "On oxides and fluorides with a U it was mostly too low, and came within a quarter of the measured ordering temperature for 7 of 9 in our first test but only 1 of 11 in a second, where it gave 0.1 to 2 times the measured one, and it was far too high for a ferromagnetic iodide."}, "notes": ["These values belong to the calculated collinear order, which may well not be the real one, and another order would have others.", "The couplings are from the energies of collinear orders, with the relaxed crystal held. 17 runs were made, in cells of up to 28 atoms. The k-meshes have 12 to 24 points.", "The model leaves out anisotropy, which can hold a collinear order against a small gain.", "The Curie–Weiss temperature is much rougher than an ordering temperature, and can have the wrong sign where couplings compete.", "A coupling's neighbours are the number of such pairs that an atom of its first site has, on average.", "With the same couplings, quantum spins S would have mean-field and Curie–Weiss temperatures (S + 1)/S times as large as these classical ones.", "With a U the couplings and magnons may still be too strong. Classical spins order too low, which can hide that in the temperature.", "The remaining notes are on the crystal's structure and ground state.", "In our tests on five chlorides and bromides, the gap in r²SCAN with a U was up to 1.5 eV too narrow.", "r²SCAN+U+rVV10 can choose the wrong magnetic order, or give one to a crystal that really has none."], "caution": "Some of these results are doubtful; see the notes after them.", "structure": {"cell": {"a": 6.463, "b": 7.086, "c": 9.871, "beta": 114.56}, "sites": [["Rb", "2e", 0.1416, 0.25, 0.4087], ["Mn", "2e", 0.7165, 0.25, 0.7881], ["In", "2e", 0.3719, 0.25, 1.0275], ["Cl", "2e", 0.9325, 0.25, 0.0512], ["Cl", "2e", 0.9648, 0.25, 0.6714], ["Cl", "4f", 0.5219, 0.0159, 0.2961]], "relaxed_in": "r²SCAN+U+rVV10 (U = 1.7 eV on Mn)", "starting_structure": "a calculated one from the Alexandria database"}, "values": {"neel_temperature_K": null, "mean_field_temperature_K": null, "curie_weiss_temperature_K": -4.5, "model_keeps_the_order": false, "magnon_bandwidth_meV": null, "mean_spins_with_what_they_induce_μB": {"Mn": 5.0}, "chief_couplings": [{"pair": "Mn–Mn", "distance_Å": 5.54, "neighbours": 2, "spins": "opposed", "J_meV": -0.27}, {"pair": "Mn–Mn", "distance_Å": 6.28, "neighbours": 2, "spins": "opposed", "J_meV": 0.02}, {"pair": "Mn–Mn", "distance_Å": 6.46, "neighbours": 2, "spins": "parallel", "J_meV": 0.03}, {"pair": "Mn–Mn", "distance_Å": 6.9, "neighbours": 2, "spins": "opposed", "J_meV": -0.15}, {"pair": "Mn–Mn", "distance_Å": 7.09, "neighbours": 2, "spins": "parallel", "J_meV": -0.21}, {"pair": "Mn–Mn", "distance_Å": 8.7, "neighbours": 2, "spins": "opposed", "J_meV": 0.0}]}, "ground_state": {"method": "r²SCAN+U+rVV10", "program": "dft", "energy_above_hull_meV_per_atom": 61, "magnetic_order": "antiferromagnetic"}, "notes_on_the_results": {"notes": ["They are fitted to E = −Σ J e·e over pairs of unit vectors, so a positive J favours parallel spins. There are 7 couplings, out to 9.3 Å, which take in those of longer bonds. Of the couplings, 1 is too small to tell from none, and taken as none. The fit misses the energies by 0.00 meV per spin, where those energies span 0.87 meV per spin.", "All of one atom's couplings add up to: Mn +0.43 meV. In such a sum each counts as positive where it favours this order. In the model, parallel spins lie 0.79 meV per spin above this order, with the structure held.", "Cooled in UppASD, the model ends in a spiral or canted state, 0.13 meV per spin below this order. That gain is 38.6% of the cooled state's energy. In that state the Mn–Mn pairs at 5.54 Å that are opposed in this order have a mean cosine of −0.50, and the Mn–Mn pairs at 7.09 Å that are parallel in this order have a mean cosine of −0.50.", "In a classical Monte Carlo (UppASD) the cooled state orders at 1.1 K, against 2.7 K in mean field. Since that state isn't the collinear order that was calculated, neither of its temperatures is given as a value.", "The remaining notes are on the crystal's structure and ground state.", "The crystal's relaxation moved far from the starting structure."]}, "run_times": {"this_property": ["r²SCAN+U+rVV10 single point, 2 runs (14 atoms, 24 k-points, spin-polarised): 25 to 31 s each on 4 vCPUs (Intel Xeon).", "r²SCAN+U+rVV10 single point, 15 runs (28 atoms, 12 k-points, spin-polarised): 6 to 21 s each on 16 vCPUs, summing to 3.4 min.", "UppASD, classical Heisenberg Monte Carlo temperature scan with the model's ground state (2 spins and 12 couplings per cell, supercells of some thousands of spins): 39 s on 16 vCPUs (AMD EPYC).", "Together these used 68 vCPU-minutes."]}}